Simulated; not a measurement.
{"formula": "Sr4RhTaO8", "space_group": "Cmmm", "property": "electronic permittivity and Born charges", "method": {"name": "HSE06 perturbation theory, with the ions held, on the structure from r²SCAN", "program": "dft", "known_error": "In our tests of HSE06 on 19 crystals without moments, the electronic permittivity was typically 2% from the measured one, and at worst 35% too low."}, "notes": ["The indices and the reflectance, at normal incidence, hold well below the gap and above the vibrations, and the polarisability is by Clausius and Mossotti's relation. A single permittivity is a mean over directions, and the single index and the reflectance follow from the mean electronic permittivity. The principal indices are listed lowest first, and the birefringence is their spread.", "Tensors have x along a and y in the plane of a and b, and a Born tensor is that of the atom at its site's listed position, with a row for each direction of the field. An element's sites are numbered in the structure's order.", "The structure's stability wasn't tested in HSE06.", "The values leave out spin–orbit coupling.", "The remaining notes are on the crystal's structure and ground state.", "In our tests on compounds of Rh, Ir, Pd, Pt or Au with oxygen or a halogen, the gap in r²SCAN was typically 30 to 50% narrower than HSE06's, which may itself be too wide."], "values": {"electronic_permittivity": 4.25, "refractive_index": 2.06, "principal_refractive_indices": [2.045, 2.069, 2.069], "birefringence": 0.024, "reflectance_below_the_gap": 0.12, "electronic_polarisability_Å3_per_formula_unit": 24.5, "electronic_permittivity_tensor": [[4.28, 0, 0], [0, 4.18, 0], [0, 0, 4.28]], "born_charges_e": [{"site": "Sr1", "mean": 2.53, "tensor": [[2.41, 0, 0], [0, 2.82, 0], [0, 0, 2.36]]}, {"site": "Sr2", "mean": 2.52, "tensor": [[2.42, 0, 0], [0, 2.68, 0], [0, 0, 2.47]]}, {"site": "Rh", "mean": 2.35, "tensor": [[2.33, 0, 0], [0, 2.39, 0], [0, 0, 2.34]]}, {"site": "Ta", "mean": 7.08, "tensor": [[7.81, 0, 0], [0, 5.71, 0], [0, 0, 7.7]]}, {"site": "O1", "mean": -2.22, "tensor": [[-1.68, 0, 0], [0, -3.31, 0], [0, 0, -1.66]]}, {"site": "O2", "mean": -2.54, "tensor": [[-1.95, 0, 0], [0, -3.7, 0], [0, 0, -1.97]]}, {"site": "O3", "mean": -2.51, "tensor": [[-3.14, 0, -1.59], [0, -1.27, 0], [-1.61, 0, -3.11]]}]}, "structure": {"cell": {"a": 5.574, "b": 12.697, "c": 5.568}, "sites": [["Sr", "4i", 0, 0.3524, 0], ["Sr", "4j", 0, 0.1453, 0.5], ["Rh", "2a", 0, 0, 0], ["Ta", "2c", 0.5, 0, 0.5], ["O", "4i", 0, 0.1642, 0], ["O", "4j", 0, 0.34, 0.5], ["O", "8o", 0.2529, 0, 0.2539]], "relaxed_in": "r²SCAN", "starting_structure": "a guess, made by putting other elements into another crystal's structure, and relaxing or resizing it with learned potentials"}, "ground_state": {"method": "r²SCAN", "program": "dft", "energy_above_hull_meV_per_atom": 0, "magnetic_order": "none"}, "run_times": {"this_property": ["HSE06 single point (14 atoms, 36 k-points): 15 s on 16 vCPUs (AMD EPYC).", "HSE06 DFPT permittivity and Born charges with their ground state (14 atoms, 36 k-points, further k-points of its own for the field's response): 84 s on 16 vCPUs (AMD EPYC).", "Together these used 26 vCPU-minutes."]}}